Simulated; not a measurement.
{"formula": "LaAsSe", "space_group": "I4/mmm", "property": "plasma frequency and Fermi velocity", "method": {"name": "r²SCAN+rVV10", "program": "The DFT code and BoltzTraP2 26.3.1", "known_error": "In our tests on 28 metals, its plasma frequencies missed the measured ones by 13% in the median and were mostly too high, most of all in the magnets Fe and FeSn, at 1.7 and 2.6 times the measured."}, "caution": "Some of these results are doubtful; see the notes after them.", "values": {"plasma_frequency_eV": null, "rms_fermi_velocity_1e5_m_per_s": null, "resistivity_times_mean_free_path_1e-16_ohm_m2": null}, "structure": {"cell": {"a": 4.065, "c": 18.254}, "sites": [["La", "4e", 0, 0, 0.1401], ["As", "4c", 0, 0.5, 0], ["Se", "4e", 0, 0, 0.313]], "relaxed_in": "r²SCAN+rVV10", "starting_structure": "a calculated one from the Alexandria database"}, "ground_state": {"method": "r²SCAN+rVV10", "program": "dft", "energy_above_hull_meV_per_atom": 64, "magnetic_order": "none"}, "notes_on_the_results": {"notes": ["The sums over the Fermi surface are at 300 K, without spin–orbit coupling. The plasma frequency is Drude's, unscreened. All electrons are taken to have one mean free path λ, which isn't calculated. Correlations that make electrons heavier are left out. The figures below failed a check, so they are only a guide, and aren't given as values.", "The plasma frequency is 5.20 eV in the ab plane and 0.80 along c, with a root mean square of 4.27. The root-mean-square velocity is 9.75 × 10⁵ m/s. On their own k-mesh, these sums have 0.18 states per eV and atom at the Fermi level.", "The resistivity times λ is 22.3 × 10⁻¹⁶ Ω m² in the ab plane and 231 along c, with a harmonic mean of 31.9.", "These figures aren't settled: between the two densest k-meshes that were used, the lowest, the middle and the highest plasma frequency differ by 0.01, 0.45 and 0.45 eV, and their root mean square by 9%.", "These figures fail our check of the slopes at some points, where the interpolated ones are about 12% too shallow.", "The remaining notes are on the crystal's structure and ground state.", "The crystal lies 64 meV per atom above another structure of this formula, one built by analogy with a form of CeAsSe, in space group Pnma.", "The ground state's bands, in r²SCAN+rVV10, touch or overlap only slightly, and that functional can close a real gap."]}, "run_times": {"this_property": ["r²SCAN+rVV10 single point with band energies (6 atoms, 400 k-points, bands at 60 k-points): 26 s on 4 vCPUs (Intel Xeon).", "r²SCAN+rVV10 single point with band energies, 18 runs (6 atoms, 400 k-points): from 8 s (bands at 335 k-points) to 60 s (bands at 2,970 k-points) on 16 vCPUs (Intel Xeon), summing to 9.4 min.", "BoltzTraP2, band interpolation and Boltzmann transport, 5 runs (6 atoms, 3 bands): from 5 s (157 irreducible k-points) to 36 s (2,208 irreducible k-points) on 4 vCPUs (AMD EPYC), summing to 64 s.", "BoltzTraP2, band interpolation and Boltzmann transport, 2 runs (6 atoms, 3 bands): 3.1 min (6,664 irreducible k-points) and 27 min (14,850 irreducible k-points) on 32 vCPUs (Intel Xeon).", "Together these used 18 vCPU-hours."]}}